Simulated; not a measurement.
{"formula": "Hf2PdSb3", "space_group": "P-4m2", "property": "Bader charges", "method": {"name": "r²SCAN, with Bader's analysis of the density", "program": "our DFT code", "known_error": "In our tests on over 100 crystals, our DFT code's and VASP's mean charges of an element differed by 0.01 e in the median, and by about 0.3 e at most, in perchlorates, where our DFT code's match a calculation with all the electrons."}, "notes": ["Sites are numbered by element in the order of the structure's list, and are given only where an element's atoms differ by 0.05 e or more.", "A Bader charge is not an oxidation state: in a salt it's usually smaller, and in an alloy it also counts how the atoms share the space.", "Our own script averages the atoms' charges, and gives any maximum of the density on a bond between two like atoms of a non-metal or metalloid to those atoms.", "Electrons between the atoms, as in an electride, count as an atom's unless the density has a maximum there.", "The values leave out spin–orbit coupling."], "structure": {"cell": {"a": 3.934, "c": 8.568}, "sites": [["Hf", "2g", 0, 0.5, 0.2622], ["Pd", "1a", 0, 0, 0], ["Sb", "1b", 0.5, 0.5, 0], ["Sb", "2g", 0, 0.5, 0.6209]], "relaxed_in": "r²SCAN", "starting_structure": "a calculated one from the Materials Project"}, "values": {"mean_charges_e": {"Hf": 1.56, "Pd": -0.69, "Sb": -0.81}, "charges_of_unlike_sites_e": {"Sb1": -0.48, "Sb2": -0.97}, "mean_basin_volumes_Å3": {"Hf": 15.1, "Pd": 20.2, "Sb": 27.4}}, "ground_state": {"method": "r²SCAN", "program": "our DFT code", "energy_above_hull_meV_per_atom": 91, "magnetic_order": "none"}, "run_times": {"this_property": ["Our DFT code, r²SCAN single point with Bader charges (6 atoms, 648 k-points): 22 s on 4 vCPUs (AMD EPYC)."]}}